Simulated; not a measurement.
{"formula": "HfNiSn", "space_group": "F-43m", "property": "point defect", "of": {"defect": "Sb on Sn's site"}, "method": {"name": "r²SCAN supercell at one k-point, searched from several starting structures in PBEsol, corrected for its size, and set against HSE06's band edges", "program": "VASP 6.6.1, with our DFT code for the band edges and the permittivity, and pydefect 0.10.1 for the correction"}, "notes": ["Charges from +1 to −1 were calculated, in a supercell of 48 atoms whose images lie 10.5 Å apart. There, at one mean-value k-point, away from Γ, VASP relaxed ten defect structures with PBEsol, and then, with r²SCAN, the best at each charge that the defect held. A relaxation stops, often at its first step in the second functional, once it is predicted to gain under 4 meV more in the first or 8 meV in the second, and that gain is counted. One that runs out of steps may have up to 50 meV left. The size correction (after Kumagai and Oba) uses a static permittivity of 23.", "Only the nearest neighbours are listed, so longer bonds may be left out.", "The remaining notes are on the crystal's structure and ground state.", "In an intermetallic compound, boride, carbide or silicide of a transition metal, the gap in r²SCAN can be too wide as well as too narrow."], "caution": "Some of these results are doubtful; see the notes after them.", "values": {"host_band_gap_eV": 0.46, "stable_charges": [1, 0], "further_charges_may_be_stable": true, "transition_levels": [{"charges": "+1/0", "above_valence_band_eV": 0.45, "below_conduction_band_eV": 0.01, "kind": "shallow donor"}], "formation_energy_with_fermi_level_at_valence_band_top_eV": {"+1": -0.81, "0": -0.36}, "formation_energy_with_fermi_level_in_mid_gap_eV": -0.58, "growth_for_these_energies": {"favours_the_defect": "most", "chemical_potentials_from_elements_at_0_K_eV": {"Sb": -0.94, "Sn": -1.04}, "in_equilibrium_with": ["solid HfNi from the Materials Project", "solid Hf₆NiSb₂ from the Materials Project", "solid Hf₃Ni₄Sb₄ from OQMD"]}}, "structure": {"cell": {"a": 6.077}, "sites": [["Hf", "4a", 0, 0, 0], ["Ni", "4c", 0.25, 0.25, 0.25], ["Sn", "4b", 0.5, 0.5, 0.5]], "relaxed_in": "r²SCAN", "starting_structure": "a calculated one from the Materials Project"}, "ground_state": {"method": "r²SCAN", "program": "our DFT code", "energy_above_hull_meV_per_atom": 0, "magnetic_order": "none"}, "notes_on_the_results": {"notes": ["Its formation energy is below zero at every Fermi level, so either the crystal takes up this defect in bulk, or a competing phase that would limit it isn't listed.", "Aligned by the mean electrostatic potential, HSE06's valence-band top lies 0.07 eV below r²SCAN's, and its conduction-band bottom 0.08 eV below r²SCAN's, whose gap is 0.48 eV with the supercell's settings. These values leave out spin–orbit coupling, which narrows the ground state's gap by 0.07 eV. Unless it is said below, a deep level stays put while those edges move, so its depth changes by that edge's shift.", "The level (+1/0) is shallow: no deeper state of its electron was found by a search that began in PBEsol, and a hydrogen-like model with a calculated band mass of 0.55 free-electron masses binds it by roughly 0.014 eV.", "At a charge of +1, it has 4 Ni at 2.61 Å and 6 Hf at 3.06 Å, where Sn had 4 Ni at 2.63 Å and 6 Hf at 3.04 Å.", "This method can miss carriers that trap themselves on low-spin Co in its oxides, so it may miss one on Ni here, and a shallow level may in truth be deep. At a charge of −1 the extra electrons spread widely from each of the search's usual starting structures that settled in PBEsol, whose conduction band lies too low. So four distorted starting structures were relaxed again at a k-point where that band lies 0.58 eV higher. None gave a settled structure with those electrons localised in the gap. A DX centre isn't ruled out.", "The remaining notes are on the crystal's structure and ground state.", "Learned potentials relaxed some other structures of this formula and put them higher, and DFT didn't calculate them, so one may still be lower."], "on_the_method": {"known_error": "Twenty donors' levels were 0.15 eV from measured ones on average, but the seven deeper than 0.1 eV were 0.4 off and the worst 1.4; formation energies were 0.5 eV off for Schottky and Frenkel pairs, nearly all in halides, and a like calculation of neutral oxygen vacancies was 0.8 eV off."}}, "run_times": {"this_property": ["Our DFT code, r²SCAN single point (3 atoms, 6×6×6 k-mesh): 5 s on 4 vCPUs (AMD EPYC).", "Our DFT code, HSE06 single point with band energies (3 atoms, 7×7×7 k-mesh, bands at 2 k-points): 20 s on 16 vCPUs (AMD EPYC).", "Our DFT code, r²SCAN single point with band energies (3 atoms, 7×7×7 k-mesh, bands at 4 k-points): 5 s on 4 vCPUs (AMD EPYC).", "Our DFT code, r²SCAN DFPT Γ-point phonons, permittivity and Born charges with their ground state (3 atoms, 7×7×7 k-mesh, further k-points of its own for the field's response): 38 s on 4 vCPUs (Intel Xeon Platinum 8259CL).", "pydefect, finite-size charge corrections, 9 runs: 2 s each on 4 vCPUs (AMD EPYC), summing to 18 s.", "Its runs, timed or not, include those on the perfect crystal, and any on an element, but not those behind its hull of competing phases."]}}